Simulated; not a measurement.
{"formula": "MgInAlO4", "space_group": "P4_122", "property": "elastic stiffness", "method": {"name": "r²SCAN, from the stresses under strains of about 1% with the atoms relaxed, at 0 K", "program": "dft", "known_error": "In our tests of r²SCAN on semiconductors and insulators without moments, the bulk modulus was typically 6% from the measured one (167 crystals), and the shear modulus 4%, mostly too high (57)."}, "notes": ["The constants are the independent ones, in Voigt's notation, with x along a and y in the plane of a and b.", "The first three moduli are a polycrystal's, as Hill's means of Reuss's and Voigt's bounds, and they give the sound speeds and the Debye temperature. The hydrostatic bulk modulus is a single crystal's, in the limit of zero pressure. The minimum conductivity is Cahill's estimate of what vibrations alone would carry in the same solid fully disordered, at high temperature, and isn't the crystal's.", "An elastically stable crystal can still have unstable vibrations.", "The remaining notes are on the crystal's structure and ground state.", "The gap in r²SCAN is typically 20 to 30% too narrow, by our tests."], "values": {"bulk_modulus_GPa": 182, "shear_modulus_GPa": 75.5, "young_modulus_GPa": 199, "poisson_ratio": 0.32, "elastically_stable": true, "elastic_constants_GPa": {"C11": 316, "C12": 82.0, "C13": 156, "C33": 220, "C44": 120, "C66": 41.4}, "density_g_per_cm3": 5.05, "hydrostatic_bulk_modulus_GPa": 182, "bulk_modulus_bounds_GPa": [182, 182], "shear_modulus_bounds_GPa": [64.4, 86.6], "universal_anisotropy_index": 1.7, "bulk_over_shear_modulus": 2.41, "young_moduli_along_x_y_z_GPa": [200, 200, 97.3], "linear_compressibilities_along_x_y_z_per_TPa": [1.65, 1.65, 2.19], "longitudinal_sound_speed_km_per_s": 7.48, "transverse_sound_speed_km_per_s": 3.87, "mean_sound_speed_km_per_s": 4.33, "debye_temperature_K": 583, "minimum_lattice_thermal_conductivity_W_per_m_K": 1.7}, "structure": {"cell": {"a": 6.01, "c": 8.382}, "sites": [["Mg", "4a", 0, 0.2541, 0], ["In", "4c", 0.2503, 0.2503, 0.375], ["Al", "4b", 0.5, 0.2535, 0], ["O", "8d", 0.039, 0.2668, 0.7528], ["O", "8d", 0.2671, 0.4764, 0.9782]], "relaxed_in": "r²SCAN", "starting_structure": "a calculated one from the Open Quantum Materials Database"}, "ground_state": {"method": "r²SCAN", "program": "dft", "energy_above_hull_meV_per_atom": 26, "magnetic_order": "none"}, "run_times": {"this_property": ["r²SCAN relaxation in a fixed cell for the elastic constants, 5 runs (28 atoms, 64 k-points): from 10 s (2 steps) to 30 s (4 steps) on 16 vCPUs (AMD EPYC), summing to 2.0 min."]}}